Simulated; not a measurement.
{"formula": "Cu2Te3", "space_group": "R-3m", "property": "relaxed structure and formation energy", "method": {"name": "r²SCAN+rVV10", "program": "dft", "known_error": "On layered crystals in our tests, it missed measured formation enthalpies by 0.08 eV per atom and volumes by 1.9% on average. Its competing phases and elements may have used any of our builds. Put on one zero, their energies agreed within 0.13 meV per atom in nine of ten, but about one magnetic run in fifty ended in another state."}, "notes": ["A learned potential took the relaxation's first steps, and DFT finished it. No distortion of lower symmetry was looked for, except any that an order of spins or orbitals brings, so the crystal may be unstable against one.", "The values with spin–orbit coupling rest on a further run, with no atom moved. All the others leave it out.", "The hull is built from a list of measured and predicted phases of these elements, in the same method. Most of those were relaxed by a learned potential and then loosely by DFT, which in a few left the potential's cell as it was.", "In our tests the cohesive energies of 22 transition metals missed by 0.4 eV per atom on average, and a compound carries its elements' errors in proportion.", "The states at the Fermi level are averaged over about 0.1 eV.", "A label such as Te1 counts that element's sites, in the structure's order.", "The formation energy is relative to fcc Cu and trigonal Te.", "Our list of phases has no other structure of this formula, so none was compared."], "structure": {"cell": {"a": 3.925, "c": 24.858}, "sites": [["Cu", "6c", 0, 0, 0.3982], ["Te", "3a", 0, 0, 0], ["Te", "6c", 0, 0, 0.2156]], "relaxed_in": "r²SCAN+rVV10", "before_relaxation": {"source": "a calculated one from the Alexandria database", "space_group": "R-3m", "cell": {"a": 3.981, "c": 24.994}, "sites": [["Cu", "6c", 0, 0, 0.3983], ["Te", "3a", 0, 0, 0], ["Te", "6c", 0, 0, 0.2165]]}}, "values": {"formation_energy_eV_per_atom": 0.012, "energy_above_hull_meV_per_atom": 67, "cohesive_energy_eV_per_atom": 3.14, "band_gap_eV": 0.0, "states_at_fermi_level_per_eV_per_atom": 0.55, "unenhanced_sommerfeld_coefficient_mJ_per_K2_per_mol_of_atoms": 1.29, "density_g_per_cm3": 7.66, "volume_Å3_per_atom": 22.11, "magnetic_order": "none", "formation_energy_with_spin_orbit_eV_per_atom": 0.012, "band_gap_with_spin_orbit_eV": 0.0, "states_at_fermi_level_with_spin_orbit_per_eV_per_atom": 0.57, "dimensions_of_bonding": 2, "is_polar": false, "nearest_neighbours_Å": {"Cu–Te": 2.62}, "neighbours": {"Cu": "6 Te (3 at 2.62 and 3 at 2.78 Å) [CuTe₆ octahedron, angles 86 to 97°]", "Te1": "6 Cu at 2.78 Å", "Te2": "3 Cu at 2.62 Å"}, "shortest_distances_of_other_pairs_Å": {"Cu–Cu": 3.92}, "lowest_mixture_of_other_formulas": [{"formula": "CuTe", "space_group": "Pmmn", "share_of_atoms": 0.8, "formation_energy_eV_per_atom": -0.069, "structure_is_from": "the Materials Project"}, {"formula": "Te", "share_of_atoms": 0.2}], "energy_above_that_mixture_meV_per_atom": 67}, "notes_on_the_results": {"notes": ["Through its 6 Te, Cu shares edges with 9 Cu, and corners with 3 Cu (Cu–Te–Cu 180°).", "The strongest bonds, judged by their lengths, form layers, and the shortest contact between those is Te–Te at 3.32 Å.", "No lower state came from starting with parallel or opposed spins."]}, "run_times": {"relaxation_and_ground_state": ["The learned potential PET-MAD, first guess at the structure, which DFT may not use (5 atoms): 12 s on 4 vCPUs (AMD EPYC).", "r²SCAN+rVV10 single point, 8 runs: from 8 s (5 atoms, 392 k-points, light settings) to 12 s (10 atoms, 196 k-points, spin-polarised, light settings) on 4 vCPUs (AMD EPYC), summing to 82 s.", "r²SCAN+rVV10 single point, 2 runs (10 atoms, 196 k-points, spin-polarised, light settings): 7 to 10 s each on 16 vCPUs (AMD EPYC).", "r²SCAN+rVV10 relaxation (5 atoms, 392 k-points, 6 steps): 17 s on 4 vCPUs (AMD EPYC).", "r²SCAN+rVV10 relaxation (5 atoms, 800 k-points, 9 steps): 11 s on 16 vCPUs (AMD EPYC).", "r²SCAN+rVV10 single point with band energies (5 atoms, 400 k-points, bands at 276 k-points): 9 s on 16 vCPUs (AMD EPYC).", "r²SCAN+rVV10 single point with density of states (5 atoms, 200 k-points, 1,600-point k-mesh for the density of states): 10 s on 4 vCPUs (AMD EPYC).", "r²SCAN+rVV10+SOC single point with density of states (5 atoms, 200 k-points, 1,600-point k-mesh for the density of states): 15 s on 16 vCPUs (AMD EPYC).", "Together these used 22 vCPU-minutes."]}}